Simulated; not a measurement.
{"material": "amorphous Ta₉₀Si₁₀ oxide", "nominal_atomic_percent": {"O": 71.01, "Si": 2.9, "Ta": 26.09}, "how_its_cells_were_made": "The learned potential PET-MAD-S 1.6 cooled 6 melts of about 100 atoms (starting temperature 4200 to 4500 K) at 92 to 98 K/ps, with its pressure corrected to DFT's, to 45% of their starting temperature, and then to 300 K in a few ps. VASP, in r²SCAN+rVV10 without spin, then relaxed each glass's atoms and volume at 0 K. Springs kept the hot anions from pairing. So fast a quench leaves more disorder than a real glass has, and the composition may really crystallise or unmix.", "cell": "Number 5 of 6. One cell's values scatter about the glass's.", "atoms_in_the_cell": {"O": 71, "Si": 3, "Ta": 26}, "structure": {"method": "A learned potential's quench, last relaxed in r²SCAN+rVV10 by our DFT code.", "cubic_cell_side_angstrom": 11.373, "positions_angstrom": {"O": [[10.06, 8.43, 3.82], [7.42, 8.16, 3.29], [8.62, 6.18, 10.2], [7.71, 9.15, 9.23], [10.94, 6.85, 11.34], [10.15, 5.3, 7.92], [5.66, 6.39, 9.29], [0.3, 3.76, 6.53], [3.44, 9.23, 2.29], [3.47, 6.9, 8.09], [0.04, 11.23, 2.4], [8.38, 9.2, 5.48], [6.23, 9.61, 1.65], [8.39, 2.8, 5.46], [2.72, 0.17, 3.04], [9.73, 10.54, 7.96], [1.12, 11.11, 8.48], [0.45, 2.23, 9.95], [11.33, 10.13, 5.65], [1.38, 8.92, 0.59], [8.75, 10.88, 3.39], [7.29, 4.38, 7.25], [7.0, 0.76, 5.62], [5.24, 1.96, 2.3], [10.64, 1.77, 7.56], [10.21, 0.78, 4.96], [5.61, 6.78, 6.52], [6.89, 2.26, 11.03], [2.96, 5.56, 5.76], [10.37, 8.02, 6.63], [4.39, 0.78, 4.9], [11.02, 10.83, 10.58], [6.2, 5.11, 4.58], [8.44, 0.38, 10.17], [0.48, 6.17, 4.99], [5.22, 2.85, 6.29], [2.91, 2.88, 4.83], [1.05, 6.98, 9.39], [1.73, 6.32, 1.59], [2.94, 2.9, 7.78], [0.85, 3.95, 3.63], [3.4, 4.93, 2.89], [1.68, 0.91, 6.21], [7.91, 7.18, 7.58], [5.61, 9.96, 4.33], [7.9, 2.07, 2.8], [6.87, 9.99, 7.12], [4.3, 9.15, 6.45], [10.55, 4.68, 10.26], [6.94, 1.71, 8.43], [5.54, 7.09, 1.99], [9.95, 8.34, 9.19], [8.91, 9.38, 0.44], [8.4, 3.91, 0.96], [2.93, 1.56, 10.03], [0.91, 9.21, 3.57], [2.47, 2.63, 2.11], [4.47, 7.31, 4.24], [1.97, 8.13, 6.02], [1.11, 4.34, 8.79], [2.0, 4.12, 0.04], [9.04, 2.87, 9.32], [3.88, 4.64, 9.57], [8.51, 6.56, 5.03], [4.43, 0.38, 7.37], [5.97, 4.48, 1.88], [8.7, 6.67, 1.48], [11.08, 4.57, 1.55], [6.67, 7.8, 11.19], [1.9, 0.02, 0.52], [3.36, 6.97, 10.72]], "Si": [[7.88, 1.86, 9.77], [4.05, 6.25, 9.45], [8.58, 8.04, 4.38]], "Ta": [[7.1, 5.85, 6.11], [0.28, 8.0, 5.25], [10.56, 10.49, 3.84], [3.69, 7.28, 6.26], [9.66, 5.23, 0.57], [1.64, 4.38, 1.9], [3.63, 1.76, 3.31], [1.44, 4.46, 5.3], [7.64, 8.28, 1.31], [6.81, 2.88, 1.46], [1.53, 7.21, 11.35], [10.74, 3.55, 8.48], [5.41, 10.6, 6.15], [10.63, 6.54, 9.33], [7.28, 7.26, 9.5], [8.67, 9.05, 7.35], [2.46, 3.4, 9.66], [0.11, 0.24, 6.96], [1.76, 10.22, 2.05], [9.4, 10.14, 10.11], [8.39, 1.19, 4.4], [5.11, 8.83, 2.95], [1.28, 0.59, 10.2], [3.45, 1.74, 6.45], [6.93, 2.54, 6.75], [5.05, 5.68, 3.14]]}}, "density": {"method": "The volume that VASP's r²SCAN+rVV10 gave after the learned potential's quench.", "known_error": "It was 4% from the measured density (root mean square) in 45 oxide glasses and dense films.", "g_per_cm3": 6.69}, "thermal_conductivity": {"method": "Calculated by the harmonic theory of Allen and Feldman, in r²SCAN+rVV10 without spin, by our plane-wave PAW DFT code. That relaxed the cell's atoms again at its volume, to 0.003 eV/Å, and found its force constants by perturbation theory, at 500 eV and Γ. They were interpolated to 4×4×4 wavevectors, with the long-ranged forces of the Born charges. A mode's diffusivity sums its couplings to the others by the heat flux, and we gave that sum's delta function a Gaussian's standard deviation of 1.1 meV, which is four spacings of the lower half of the modes. The modes have Bose–Einstein statistics, and the structure is frozen at every temperature. Anharmonicity, the long free paths of sound waves, any electrons' heat and a film's interfaces are left out.", "known_error": "It usually reads low, and it failed its check on films. For about 55 bulk oxide glasses at room temperature, it gave a median 0.8 of the measured value, and 0.65 to 1.1 for eight in ten. About a quarter of those were measured as diffusivities, which we multiplied by our own heat capacities. For 19 oxide and nitride films the median was 0.8 too, but that range was 0.5 to 1.6, and it predicted the changes between one laboratory's films no better than assuming none. In–Zn and In–Ga–Zn oxides read 0.45 to 0.75, and no oxide of Hf or Zr could be checked. Other temperatures are nearly unchecked, and the cold values can be much lower still, as Si₃N₄'s was at 100 K.", "at_300_k_w_per_m_k": 0.646, "along_x_y_and_z_at_300_k_w_per_m_k": [0.682, 0.653, 0.602], "by_temperature_w_per_m_k": {"100 K": 0.35, "150 K": 0.462, "200 K": 0.541, "250 K": 0.601, "300 K": 0.646, "400 K": 0.707, "500 K": 0.744, "600 K": 0.768}}, "dielectric_response": {"method": "Perturbation theory in r²SCAN+rVV10 by our DFT code, on a shifted 2×2×2 mesh, with the ions' part from the harmonic modes at Γ. One soft mode can dominate that part in a cell.", "known_error": "These weren't themselves checked against measurements. In 356 oxide cells both constants were a median 2% above those of a method in VASP, whose static constant erred by about 25% against measured oxides. That one was 1.6 to 1.8 times too high for five of nine films with much La or Zr, and only 0.4 to 0.6 of the four highest measured constants, those of Nb₂O₅, SrTa₂O₆, LaLuO₃ and a bismuth borate.", "electronic_dielectric_constant": 3.9, "static_dielectric_constant": 17.3, "mean_born_charges_e": {"O": -2.4, "Si": 4.23, "Ta": 6.07}}, "run_times": ["r²SCAN+rVV10 relaxation, perturbation theory with a field and Allen–Feldman sums in our DFT code (100 atoms): 631 s on 16 vCPUs (AMD EPYC)."]}